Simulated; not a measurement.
{"formula": "Hf3Rh4As4", "space_group": "Pm", "property": "band gap", "method": {"name": "HSE06, without phonons or spin–orbit coupling", "program": "dft", "known_error": "In our tests HSE06 closed several narrow gaps, of up to 0.3 eV, and an optical one of 0.75 eV. A zero can also be false where the real crystal has a lower symmetry."}, "structure": {"cell": {"a": 6.411, "b": 3.952, "c": 7.479, "beta": 90.64}, "sites": [["Hf", "1a", 0, 0, 0], ["Hf", "1a", 0.4892, 0, 0.85], ["Hf", "1b", 0.5524, 0.5, 0.4809], ["Rh", "1a", 0.3973, 0, 0.2268], ["Rh", "1a", 0.8721, 0, 0.6193], ["Rh", "1b", 0.1979, 0.5, 0.7366], ["Rh", "1b", 0.6811, 0.5, 0.1076], ["As", "1a", 0.2461, 0, 0.5306], ["As", "1a", 0.785, 0, 0.3008], ["As", "1b", 0.2778, 0.5, 0.069], ["As", "1b", 0.7949, 0.5, 0.7932]], "relaxed_in": "r²SCAN", "starting_structure": "a calculated one from the Open Quantum Materials Database"}, "values": {"band_gap_eV": 0.0}, "ground_state": {"method": "r²SCAN", "program": "dft", "energy_above_hull_meV_per_atom": 88, "band_gap_eV": 0.0, "band_gap_with_spin_orbit_eV": 0.0, "magnetic_order": "none"}, "run_times": {"this_property": ["HSE06 single point with band energies (11 atoms, 105 k-points, bands at 13 k-points): 92 s on 16 vCPUs (Intel Xeon)."]}}